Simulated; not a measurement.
{"formula": "La5YSn3", "space_group": "P6_3/mcm", "property": "relaxed structure and formation energy", "method": {"name": "r²SCAN", "program": "dft", "known_error": "On alloys and other crystals with few anions or none in our tests, it missed measured formation enthalpies by 0.05 eV per atom and volumes by 1.5% on average. Its competing phases and elements may have used any of our builds. Put on one zero, their energies agreed within 0.13 meV per atom in nine of ten, but about one magnetic run in fifty ended in another state."}, "notes": ["A learned potential took the relaxation's first steps, and DFT finished it. No distortion of lower symmetry was looked for, except any that an order of spins or orbitals brings, so the crystal may be unstable against one.", "The values with spin–orbit coupling rest on a further run, with no atom moved and the spins started along c. All the others leave it out.", "The hull is built from a list of measured and predicted phases of these elements, in the same method. Most of those were relaxed by a learned potential and then loosely by DFT, which in a few left the potential's cell as it was.", "In our tests the cohesive energies of 22 transition metals missed by 0.4 eV per atom on average, and a compound carries its elements' errors in proportion.", "The states at the Fermi level are averaged over about 0.1 eV.", "A label such as La1 counts that element's sites, in the structure's order.", "The formation energy is relative to double hcp La, hcp Y (ferromagnetic in r²SCAN, unlike the real metal; the moments lower that metal by about 40 meV per Y atom) and grey Sn.", "Our list of phases has no other structure of this formula, so none was compared.", "r²SCAN puts grey tin, the reference for Sn, about 0.1 eV per atom too far below white tin, the metal (against the real difference in Mehl et al., arXiv:2010.07168). So a metal's formation energy can be about 0.1 eV too high for each Sn atom, as our fit to measured intermetallics also finds, with a wide scatter. That changes its energy above the hull only where elemental Sn is a competing phase.", "r²SCAN can give a metal moments that are too large, or that the real one lacks, and can choose the wrong order."], "values": {"formation_energy_eV_per_atom": -0.696, "energy_above_hull_meV_per_atom": 59, "cohesive_energy_eV_per_atom": 4.42, "band_gap_eV": 0.0, "states_at_fermi_level_per_eV_per_atom": 0.67, "unenhanced_sommerfeld_coefficient_mJ_per_K2_per_mol_of_atoms": 1.59, "density_g_per_cm3": 6.58, "volume_Å3_per_atom": 31.93, "magnetic_order": "ferromagnetic", "kind_of_order_is_decided_in_this_method": true, "net_moment_μB_per_formula_unit": 4.94, "formation_energy_with_spin_orbit_eV_per_atom": -0.697, "band_gap_with_spin_orbit_eV": 0.0, "states_at_fermi_level_with_spin_orbit_per_eV_per_atom": 0.67, "dimensions_of_bonding": 3, "is_polar": false, "nearest_neighbours_Å": {"La–Sn": 3.25, "La–La": 3.44, "Y–Y": 3.44}, "neighbours": {"La1": "8 La (2 at 3.44 and 6 at 3.68 Å) and 6 Sn at 3.74 Å", "La2": "5 Sn (2 at 3.25, 1 at 3.32 and 2 at 3.44 Å), 4 La at 3.68 Å and 2 Y at 3.73 Å", "Y": "2 Y at 3.44 Å, 6 Sn at 3.62 Å and 6 La at 3.73 Å", "Sn": "9 La at 3.25 to 3.74 Å and 2 Y at 3.62 Å"}, "lowest_mixture_of_other_formulas": [{"formula": "La4YSn3", "space_group": "I4/mcm", "share_of_atoms": 0.889, "formation_energy_eV_per_atom": -0.849, "structure_is_by_analogy": true}, {"formula": "La", "share_of_atoms": 0.111}], "energy_above_that_mixture_meV_per_atom": 59}, "structure": {"cell": {"a": 9.818, "c": 6.886}, "sites": [["La", "4d", "1/3", "2/3", 0], ["La", "6g", 0.3369, 0, 0.25], ["Y", "2b", 0, 0, 0], ["Sn", "6g", 0.6751, 0, 0.25]], "relaxed_in": "r²SCAN", "before_relaxation": {"source": "a calculated one from the Alexandria database", "space_group": "P6_3/mcm", "cell": {"a": 9.771, "c": 6.883}, "sites": [["La", "4d", "1/3", "2/3", 0], ["La", "6g", 0.3345, 0, 0.25], ["Y", "2b", 0, 0, 0], ["Sn", "6g", 0.6712, 0, 0.25]]}}, "run_times": {"relaxation_and_ground_state": ["The learned potential PET-MAD, first guess at the structure, which DFT may not use (18 atoms): 14 s on 4 vCPUs (Intel Xeon).", "r²SCAN single point, 2 runs (18 atoms): 26 s (96 k-points, light settings) and 54 s (36 k-points, spin-polarised) on 4 vCPUs (Intel Xeon).", "r²SCAN single point, 11 runs (18 atoms, spin-polarised): from 14 s to 2.1 min (both of those: 96 k-points, light settings) on 16 vCPUs, summing to 9.7 min.", "r²SCAN relaxation, 2 runs (18 atoms, 96 k-points, spin-polarised): 58 s (2 steps) and 90 s (7 steps) on 16 vCPUs (Intel Xeon).", "r²SCAN single point with band energies (18 atoms, 175 k-points, bands at 68 k-points, spin-polarised): 2.0 min on 16 vCPUs (Intel Xeon).", "r²SCAN single point with density of states (18 atoms, 45 k-points, 360-point k-mesh for the density of states, spin-polarised): 40 s on 16 vCPUs (Intel Xeon).", "r²SCAN+SOC single point with density of states (18 atoms, 45 k-points, 360-point k-mesh for the density of states): 3.0 min on 16 vCPUs (Intel Xeon).", "Together these used 4.9 vCPU-hours."]}}